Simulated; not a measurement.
{"formula": "CsAlF4", "space_group": "P-62m", "property": "Raman spectrum", "method": {"name": "harmonic modes at Γ, from force constants, Born charges and Raman tensors by perturbation theory in r²SCAN, with Placzek's formula for a powder's areas at 532 nm and 300 K, off resonance", "program": "The DFT code, with our own scripts for the modes, their symmetries and their areas", "known_error": "In our tests on 40 insulators, half of 110 measured Raman lines were met within 1.4%, and nine in ten within 7%; the line of largest area was the one that is measured strongest in 8 of 10 crystals (whose spectra we took from memory), and no efficiency was set against a measured one."}, "notes": ["Strongest means of largest area. Widths aren't calculated, and a narrow line may stand taller.", "Only a few kinds of bond are examined in naming a mode's motion, so it may also stretch others.", "Stability away from Γ wasn't calculated.", "The remaining notes are on the crystal's structure and ground state.", "The gap of a halide in r²SCAN is typically 25 to 35% too narrow, by our tests."], "caution": "Some of these results are doubtful; see the notes after them.", "values": {"lines_allowed_by_symmetry": 23, "strongest_line_cm-1": 695, "strongest_line_percent_of_area": 19, "strongest_line_efficiency_1e-9_per_cm_per_sr": 3.0, "total_efficiency_1e-9_per_cm_per_sr": 16, "lines": [{"frequency_cm-1": 51, "symmetry": "E″", "area_percent_of_strongest": "<1", "kinetic_energy_and_motion": "Cs 99%"}, {"frequency_cm-1": 55, "symmetry": "E′", "area_percent_of_strongest": 41, "kinetic_energy_and_motion": "Cs 83%"}, {"frequency_cm-1": 69, "symmetry": "A1′", "area_percent_of_strongest": "<1", "kinetic_energy_and_motion": "Cs 100%"}, {"frequency_cm-1": 96, "symmetry": "E′", "area_percent_of_strongest": 33, "kinetic_energy_and_motion": "Cs 59%, F 33%"}, {"frequency_cm-1": 118, "symmetry": "E″", "area_percent_of_strongest": 42, "kinetic_energy_and_motion": "F 73%, Al 26%"}, {"frequency_cm-1": 157, "symmetry": "E′", "area_percent_of_strongest": 7, "kinetic_energy_and_motion": "F 98%"}, {"frequency_cm-1": 180, "symmetry": "E′", "area_percent_of_strongest": "<1", "kinetic_energy_and_motion": "F 83%, Al 17%"}, {"frequency_cm-1": 203, "symmetry": "E″", "area_percent_of_strongest": 19, "kinetic_energy_and_motion": "F 100%"}, {"frequency_cm-1": 216, "symmetry": "A1′", "area_percent_of_strongest": 39, "kinetic_energy_and_motion": "F 88%"}, {"frequency_cm-1": 244, "symmetry": "E′", "area_percent_of_strongest": 2, "kinetic_energy_and_motion": "F 99%"}, {"frequency_cm-1": 245, "symmetry": "E″", "area_percent_of_strongest": 1, "kinetic_energy_and_motion": "F 98%"}, {"frequency_cm-1": 250, "symmetry": "A1′", "area_percent_of_strongest": 40, "kinetic_energy_and_motion": "F 96%"}, {"frequency_cm-1": 289, "symmetry": "E′", "area_percent_of_strongest": 24, "kinetic_energy_and_motion": "F 96%"}, {"frequency_cm-1": 298, "symmetry": "E″", "area_percent_of_strongest": 3, "kinetic_energy_and_motion": "Al 59%, F 41%"}, {"frequency_cm-1": 369, "symmetry": "E′", "area_percent_of_strongest": 2, "kinetic_energy_and_motion": "F 73%, Al 27%"}, {"frequency_cm-1": 388, "symmetry": "A1′", "area_percent_of_strongest": 73, "kinetic_energy_and_motion": "F 94%"}, {"frequency_cm-1": 407, "symmetry": "E′", "area_percent_of_strongest": 2, "kinetic_energy_and_motion": "F 90%"}, {"frequency_cm-1": 425, "symmetry": "A1′", "area_percent_of_strongest": 79, "kinetic_energy_and_motion": "F 82%, Al 18%"}, {"frequency_cm-1": 529, "symmetry": "E″", "area_percent_of_strongest": 2, "kinetic_energy_and_motion": "F 87%; stretches Al–F"}, {"frequency_cm-1": 574, "symmetry": "E′", "area_percent_of_strongest": "<1", "kinetic_energy_and_motion": "F 91%; stretches Al–F"}, {"frequency_cm-1": 634, "symmetry": "E′", "area_percent_of_strongest": 2, "kinetic_energy_and_motion": "F 52%, Al 48%; stretches Al–F"}, {"frequency_cm-1": 676, "symmetry": "E′", "area_percent_of_strongest": 4, "kinetic_energy_and_motion": "Al 59%, F 41%; stretches Al–F"}, {"frequency_cm-1": 695, "symmetry": "A1′", "area_percent_of_strongest": 100, "kinetic_energy_and_motion": "Al 59%, F 41%; stretches Al–F"}], "optical_modes_by_where_symmetry_allows_them": {"Raman": "6A1′ + 6E″", "infrared": "4A2″", "Raman and infrared": "11E′", "neither Raman nor infrared": "A1″ + 6A2′"}, "mean_electronic_permittivity": 2.08}, "structure": {"cell": {"a": 9.467, "c": 3.717}, "sites": [["Cs", "3f", 0.4305, 0, 0], ["Al", "3g", 0.7828, 0, 0.5], ["F", "3f", 0.7908, 0, 0], ["F", "3g", 0.1546, 0, 0.5], ["F", "6k", 0.1572, 0.7357, 0.5]], "relaxed_in": "r²SCAN", "starting_structure": "a measured one from the Crystallography Open Database"}, "ground_state": {"method": "r²SCAN", "program": "dft", "energy_above_hull_meV_per_atom": 0, "magnetic_order": "none"}, "notes_on_the_results": {"notes": ["The line at 425 cm⁻¹ is 79% as strong as the strongest, so the calculation's error could make them change places.", "In the vibration at 695 cm⁻¹, with the largest move of an atom taken as 0.1 Å, the first-order changes of length include −0.07 to +0.14 Å for Al–F (1.75 to 1.86 Å long, and changing most at 1.75) and −0.02 to 0.00 Å for Cs–F (3.12 to 3.53 Å long, and changing most at 3.12).", "For the three strongest lines, the sites with at least 15% of the kinetic energy are: Al (59%) and F3 (40%) in the A1′ line at 695 cm⁻¹; F3 (42%), F2 (22%), Al (18%) and F1 (18%) in the A1′ line at 425 cm⁻¹; F2 (68%) and F3 (25%) in the A1′ line at 388 cm⁻¹. An element's sites are numbered in the structure's order.", "Polar modes are given at their transverse frequencies, with only the Raman area that is scattered within about 15 cm⁻¹ of those. Their longitudinal and oblique waves scatter at other frequencies, up to 730 cm⁻¹, and are left out of the lines, the total and the shares."]}, "run_times": {"this_property": ["r²SCAN DFPT Γ-point phonons, permittivity and Born charges with their ground state (18 atoms, 54 k-points, further k-points of its own for the field's response): 38 s on 16 vCPUs (AMD EPYC).", "r²SCAN DFPT Raman tensors and χ⁽²⁾ with their ground state (18 atoms, 20 k-points, further k-points of its own for the field's response): 53 s on 16 vCPUs (Intel Xeon).", "Together these used 24 vCPU-minutes."]}}